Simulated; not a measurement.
{"formula": "Ce2Ni3ZnSi4", "space_group": "P-4m2", "property": "magnetic ground state among collinear orders", "method": {"name": "r²SCAN", "program": "dft", "known_error": "On compounds of Ce, Yb and the actinides in our tests, it told rightly whether a magnet has a net moment or is an antiferromagnet in 29 of 41, and gave moments to 30 of 43 that have no magnetic order. Its competing phases and elements may have used any of our builds. Put on one zero, their energies agreed within 0.13 meV per atom in nine of ten, but about one magnetic run in fifty ended in another state."}, "notes": ["The moments are spins alone, and a site's is that within a sphere whose radius is about 0.4 of its atom's shortest bond.", "r²SCAN leaves the 4f electron of trivalent Ce at the Fermi level, which can make an insulator a metal. A partly filled 4f shell has several states in r²SCAN, and a calculation can end in one that is up to 0.1 eV per atom above the lowest.", "The moment on Ce is the spin alone, without the orbital moment, which opposes the spin and is usually larger."], "caution": "Some of these results are doubtful; see the notes after them.", "structure": {"cell": {"a": 4.045, "c": 9.626}, "sites": [["Ce", "2g", 0, 0.5, 0.2564], ["Ni", "1a", 0, 0, 0], ["Ni", "2g", 0, 0.5, 0.6188], ["Zn", "1b", 0.5, 0.5, 0], ["Si", "1c", 0.5, 0.5, 0.5], ["Si", "1d", 0, 0, 0.5], ["Si", "2g", 0, 0.5, 0.8605]], "relaxed_in": "r²SCAN", "starting_structure": "a calculated one from the Alexandria database"}, "values": {"magnetic_order": "antiferromagnetic", "kind_of_order_is_decided_in_this_method": true, "net_moment_μB_per_formula_unit": 0.0, "site_moments_μB": {"Ce": [0.62, -0.62]}, "list_of_orders": [{"order": "the ground state's order (spins opposed in all of the Ce–Ce pairs at 4.03 Å)", "energy_meV_per_magnetic_atom": -4.6}, {"order": "spins opposed in half of the Ce–Ce pairs at 4.03 Å (0.5 μB on only half of the Ce)", "energy_meV_per_magnetic_atom": -2.4}, {"order": "no moments", "energy_meV_per_magnetic_atom": 0}]}, "ground_state": {"method": "r²SCAN", "program": "dft", "energy_above_hull_meV_per_atom": 0}, "notes_on_the_results": {"notes": ["By their coarse meshes of k-points, the list's energies can be several meV off.", "Spins are opposed in all of the Ce–Ce pairs at 4.04 Å and in half at 5.49 Å. The spins form alternating (110) layers, 2.9 Å apart. Only some starts reach its moments, and DFT often gives such a metal moments that the real one lacks, so this one's may not be real.", "This is the lowest state found from nine collinear starts. The list's distances and energies, per Ce, are from rougher runs with fewer k-points, on the structure relaxed from parallel spins. With the two compared states relaxed and with the full k-points, this state lies 5.8 meV per Ce below the state without moments."]}}